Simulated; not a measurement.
{"subject": "Diffusion of Zn along the Σ13 (431)[-111] symmetric tilt boundary of Cu (fcc)", "series": ["Solutes and the host's own atoms diffusing along the Σ13 (431)[-111] symmetric tilt boundary of Cu (fcc), in which the moving element changes", "Diffusion of Zn along grain boundaries of Cu (fcc), in which the boundary changes", "Diffusion of Zn along the Σ13 (431)[-111] symmetric tilt boundary of metals, in which the host changes"], "method": "Plane-wave PAW r²SCAN, at a cutoff of 450 eV, with no spin–orbit coupling, zero-point energy, tunnelling or entropy. The periodic cell has 204 sites and one defect, 9.8 Å from its images. Its size is fixed, as are the atoms at its second boundary, 12.2 Å away. The perfect crystal's cell has 108 sites, and meshes that are about as dense. A learned potential proposed the defect's forms and the hops between them, some of several atoms at once, within about 4.5 Å of the boundary. An optimiser of ours then relaxed on r²SCAN's forces the forms that might be lowest, and the forms and saddles of the lowest routes, aiming at 0.03 eV/Å, on 4 k-points and with a Gaussian smearing of 0.25 eV. Those runs had no spin. It passed by those of the host's hops that the potential, corrected by the case's DFT results, put about 0.3 eV or more under their route's top. Hops in which atoms pass from site to site in a ring round the cell were left out. Each relaxed hop was traced from end to end, in steps that move no atom by more than about 1 Å, so a short one may have no points but its ends and its top. No frequencies were calculated. Each energy is a single point on 25 k-points, with a search for lower electronic states, extrapolated from a smearing of 0.15 eV. There the program solves a few k-points and interpolates to the rest, and the search's trials take a coarser mesh. The other methods are such single points on r²SCAN's deciding structures, on 25 k-points, scaled to their own volume of Cu: PBEsol (360 eV, lengths × 0.9964) and RPBE (360 eV, lengths × 1.0269). Lengths, charges and moments are r²SCAN's. A route is a chain of hops that carries Zn on without end, at least partly along the named direction, and its migration barrier is its highest point over that defect's lowest form. A guest and its vacancy or extra atom travel together, within about half the cell's width, so routes on which they part are left out. Each activation energy counts from the lowest state in its own cell, so where the boundary binds the mover it can have a higher one than the crystal and still carry more. An activation energy adds the cost of forming that defect from the lowest state of Zn in the same cell, with the host's atoms taken from or given to the perfect crystal.", "known_errors": "In random cases without a gap, a second search, twice as hard and on another potential, changed the easiest direction's value by 0.03 eV on average (2% of the mean value), and by over 0.1 eV in 4 of 32, and the other direction's by 0.02 eV on average (1% of the mean value), and by over 0.1 eV in 3 of 32. In tests, mostly of metals' grain boundaries, a new search in a cell of about twice the area changed the easiest direction's value by 0.15 eV on average (8% of the mean value), and by over 0.1 eV in 7 of 12, and the other direction's by 0.13 eV on average (6% of the mean value), and by over 0.1 eV in 3 of 11. One ordered boundary or interface at 0 K isn't a real one, which is more disordered and has many routes.", "lab_check": "This sort missed its lab check, of activation energies in metals. Differences between guests in one metal were off by 0.41 eV, or 148% of their measured size. Differences between metals' self-diffusion were off by 0.50 eV, or 54% of their measured size. Most guests' measurements are of the triple product, which includes segregation, and were compared with the route's top over the guest in the perfect crystal. The median of three of our higher-energy boundaries stood for a polycrystal. Each was taken in its easiest direction, though a real polycrystal needs the harder ones too.", "clean_boundary": {"method": "r²SCAN", "crystal": "fcc", "sigma": 13, "disorientation_deg": 27.8, "energy_J_m2": 0.94, "excess_volume_A": 0.28, "work_of_separation_J_m2": 2.81, "roomiest_hole_radius_A": 1.92, "roomiest_hole_radius_in_the_bulk_A": 1.79, "repeat_in_coincidence_cells": 1, "found_by": "A search of 692 trials on interatomic potentials, ranked by the learned PET-MAD, varied the grains' slide, the boundary's number of atoms and its repeat, at the crystal's composition. r²SCAN relaxed the lowest candidates, and this is the lowest of those that ended soundly, or the simplest that ties with it. Another form lies within 3% of its energy."}, "doubts": ["Some of these results are doubtful; see the notes after them."], "in_the_perfect_crystal": [{"defect": "Zn on a site", "searched": {"PET-MAD": {"starts": 5, "forms": 1}, "r²SCAN": {"forms": 1}}, "forms": [{"form": "A", "Zn": {"neighbours_A": {"Cu": [2.54, 2.54, 2.54, 2.54, 2.54, 2.54, 2.54, 2.54, 2.54, 2.55, 2.55, 2.55]}, "next_atom_beyond_those_A": 3.58, "Voronoi_volume_A3": 11.6, "from_the_nearest_Cu_site_A": 0.0, "Bader_charge_e": 0.24}, "over_the_lowest_form_eV": {"r²SCAN": 0.0}}], "lowest_form_over_the_lowest_state_of_Zn_here_eV": {"r²SCAN": 0.0, "PBEsol": 0.0, "RPBE": 0.0}}, {"defect": "Zn in place of Cu, with one Cu vacancy", "searched": {"PET-MAD": {"starts": 20, "forms": 8, "paths": 21}, "r²SCAN": {"forms": 8, "paths": 2, "further_tops_looked_at": 9}}, "forms": [{"form": "A", "Zn": {"neighbours_A": {"Cu": [2.5, 2.51, 2.51, 2.51, 2.53, 2.53, 2.56, 2.56, 2.57, 2.57, 2.6]}, "next_atom_beyond_those_A": 3.5, "Voronoi_volume_A3": 12.6, "from_the_nearest_Cu_site_A": 0.07, "Bader_charge_e": 0.24}, "emptiest_Cu_site_before_it_was_emptied": {"neighbours_A": {"Cu": [2.53, 2.53, 2.53, 2.53, 2.53, 2.53, 2.53, 2.53, 2.53, 2.53, 2.53, 2.53]}, "next_atom_beyond_those_A": 3.58, "Voronoi_volume_A3": 11.4}, "nearest_atom_to_that_site_now_A": 2.46, "Zn_to_that_A": 2.46, "over_the_lowest_form_eV": {"r²SCAN": 0.0}}, {"form": "B", "Zn": {"neighbours_A": {"Cu": [2.54, 2.54, 2.54, 2.54, 2.54, 2.54, 2.55, 2.55, 2.55, 2.55, 2.55, 2.55]}, "next_atom_beyond_those_A": 3.58, "Voronoi_volume_A3": 11.7, "from_the_nearest_Cu_site_A": 0.0, "Bader_charge_e": 0.25}, "emptiest_Cu_site_before_it_was_emptied": {"neighbours_A": {"Cu": [2.53, 2.53, 2.53, 2.53, 2.53, 2.53, 2.53, 2.53, 2.53, 2.53, 2.53, 2.53]}, "next_atom_beyond_those_A": 3.58, "Voronoi_volume_A3": 11.4}, "nearest_atom_to_that_site_now_A": 2.49, "Zn_to_that_A": 7.58, "over_the_lowest_form_eV": {"r²SCAN": 0.06}}, {"form": "C", "Zn": {"neighbours_A": {"Cu": [2.53, 2.54, 2.54, 2.54, 2.54, 2.54, 2.55, 2.55, 2.55, 2.55, 2.55, 2.55]}, "next_atom_beyond_those_A": 3.57, "Voronoi_volume_A3": 11.7, "from_the_nearest_Cu_site_A": 0.01, "Bader_charge_e": 0.24}, "emptiest_Cu_site_before_it_was_emptied": {"neighbours_A": {"Cu": [2.53, 2.53, 2.53, 2.53, 2.53, 2.53, 2.53, 2.53, 2.53, 2.53, 2.53, 2.53]}, "next_atom_beyond_those_A": 3.58, "Voronoi_volume_A3": 11.4}, "nearest_atom_to_that_site_now_A": 2.49, "Zn_to_that_A": 4.37, "over_the_lowest_form_eV": {"r²SCAN": 0.07}}], "lowest_form_over_the_lowest_state_of_Zn_here_eV": {"r²SCAN": 1.09, "PBEsol": 1.18, "RPBE": 0.94}, "main_hops": [{"hop": 1, "between_forms": ["A", "A"], "atoms_that_move_A": [["Zn", 2.39]], "Zn_at_the_top": {"neighbours_A": {"Cu": [2.34, 2.35, 2.35, 2.35, 2.73, 2.73, 2.74, 2.74]}, "next_atom_beyond_those_A": 3.32, "Voronoi_volume_A3": 14.5, "Bader_charge_e": 0.32}, "top_over_its_two_ends_eV": {"r²SCAN": [0.59, 0.59]}, "top_over_the_lowest_form_eV": {"r²SCAN": 0.59}}, {"hop": 2, "between_forms": ["A", "C"], "atoms_that_move_A": [["Cu", 2.46]], "Cu_at_the_top": {"neighbours_A": {"Cu": [2.33, 2.34, 2.34, 2.34, 2.72, 2.72, 2.72, 2.72]}, "next_atom_beyond_those_A": 3.27, "Voronoi_volume_A3": 14.4, "Bader_charge_e": 0.08}, "top_over_its_two_ends_eV": {"r²SCAN": [0.81, 0.74]}, "top_over_the_lowest_form_eV": {"r²SCAN": 0.81}}], "lowest_route_in_any_direction": {"hops_in_a_repeat": 7, "repeat_A": 2.53, "highest_hop": 2, "migration_barrier_eV": {"r²SCAN": 0.81, "PBEsol": 0.82, "RPBE": 0.7}}}, {"defect": "Zn as an interstitial, or on a site beside an interstitial Cu atom", "not_calculated": "The learned potential put this defect's forms, and any routes that it found, over 1 eV above another's."}], "at_the_boundary": [{"defect": "Zn on a site", "searched": {"PET-MAD": {"starts": 30, "forms": 14}, "r²SCAN": {"forms": 5}}, "forms": [{"form": "A", "Zn": {"height_A": 0.01, "neighbours_A": {"Cu": [2.51, 2.54, 2.57, 2.58, 2.61, 2.62, 2.65, 2.67, 2.67]}, "next_atom_beyond_those_A": 3.11, "Voronoi_volume_A3": 14.0, "from_the_nearest_Cu_site_A": 0.02, "Bader_charge_e": 0.31}, "over_the_lowest_form_eV": {"r²SCAN": 0.0}}, {"form": "B", "Zn": {"height_A": 0.0, "neighbours_A": {"Cu": [2.43, 2.52, 2.56, 2.57, 2.64, 2.64, 2.67, 2.67, 2.69, 2.82, 2.82, 2.88, 2.89]}, "next_atom_beyond_those_A": 3.56, "Voronoi_volume_A3": 13.1, "from_the_nearest_Cu_site_A": 0.02, "Bader_charge_e": 0.27}, "over_the_lowest_form_eV": {"r²SCAN": 0.07}}, {"form": "C", "Zn": {"height_A": 1.54, "neighbours_A": {"Cu": [2.46, 2.49, 2.53, 2.53, 2.58, 2.62, 2.62, 2.64, 2.66, 2.67, 2.69]}, "next_atom_beyond_those_A": 3.16, "Voronoi_volume_A3": 12.8, "from_the_nearest_Cu_site_A": 0.06, "Bader_charge_e": 0.26}, "over_the_lowest_form_eV": {"r²SCAN": 0.09}}], "lowest_form_over_the_lowest_state_of_Zn_here_eV": {"r²SCAN": 0.0, "PBEsol": 0.0, "RPBE": 0.0}}, {"defect": "Zn in place of Cu, with one Cu vacancy", "searched": {"PET-MAD": {"starts": 292, "forms": 210, "paths": 615}, "r²SCAN": {"forms": 25, "paths": 11, "further_tops_looked_at": 32}}, "forms": [{"form": "A", "Zn": {"height_A": 0.01, "neighbours_A": {"Cu": [2.46, 2.57, 2.58, 2.59, 2.69, 2.69, 2.71, 2.72, 2.8, 2.81, 3.05, 3.07, 3.09, 3.11]}, "next_atom_beyond_those_A": 3.42, "Voronoi_volume_A3": 14.0, "from_the_nearest_Cu_site_A": 0.18, "Bader_charge_e": 0.28}, "emptiest_Cu_site_before_it_was_emptied": {"height_A": 0.0, "neighbours_A": {"Cu": [2.29, 2.29, 2.42, 2.42, 2.43, 2.47, 2.49, 2.5, 2.5]}, "next_atom_beyond_those_A": 3.2, "Voronoi_volume_A3": 11.4}, "nearest_atom_to_that_site_now_A": 1.89, "Zn_to_that_A": 2.32, "over_the_lowest_form_eV": {"r²SCAN": 0.0}}, {"form": "B", "Zn": {"height_A": 0.02, "neighbours_A": {"Cu": [2.52, 2.54, 2.58, 2.59, 2.6, 2.62, 2.66, 2.67, 2.69]}, "next_atom_beyond_those_A": 3.06, "Voronoi_volume_A3": 14.0, "from_the_nearest_Cu_site_A": 0.08, "Bader_charge_e": 0.31}, "emptiest_Cu_site_before_it_was_emptied": {"height_A": 0.0, "neighbours_A": {"Cu": [2.29, 2.29, 2.42, 2.42, 2.43, 2.47, 2.49, 2.5, 2.5]}, "next_atom_beyond_those_A": 3.2, "Voronoi_volume_A3": 11.4}, "nearest_atom_to_that_site_now_A": 1.84, "Zn_to_that_A": 4.17, "over_the_lowest_form_eV": {"r²SCAN": 0.01}}, {"form": "C", "Zn": {"height_A": 0.0, "neighbours_A": {"Cu": [2.54, 2.58, 2.58, 2.6, 2.6, 2.61, 2.62, 2.62, 2.7, 2.71, 2.76, 2.76]}, "next_atom_beyond_those_A": 3.65, "Voronoi_volume_A3": 13.2, "from_the_nearest_Cu_site_A": 0.1, "Bader_charge_e": 0.24}, "emptiest_Cu_site_before_it_was_emptied": {"height_A": 0.0, "neighbours_A": {"Cu": [2.29, 2.29, 2.42, 2.42, 2.43, 2.47, 2.49, 2.5, 2.5]}, "next_atom_beyond_those_A": 3.2, "Voronoi_volume_A3": 11.4}, "nearest_atom_to_that_site_now_A": 1.9, "Zn_to_that_A": 2.36, "over_the_lowest_form_eV": {"r²SCAN": 0.06}}, {"form": "D", "Zn": {"height_A": 1.13, "neighbours_A": {"Cu": [2.31, 2.4, 2.45, 2.46, 2.51, 2.52, 2.54, 2.55, 2.61, 2.69]}, "next_atom_beyond_those_A": 3.42, "Voronoi_volume_A3": 12.2, "from_the_nearest_Cu_site_A": 0.06, "Bader_charge_e": 0.19}, "emptiest_Cu_site_before_it_was_emptied": {"height_A": 0.0, "neighbours_A": {"Cu": [2.29, 2.29, 2.42, 2.42, 2.43, 2.47, 2.49, 2.5, 2.5]}, "next_atom_beyond_those_A": 3.2, "Voronoi_volume_A3": 11.4}, "nearest_atom_to_that_site_now_A": 1.85, "Zn_to_that_A": 2.5, "over_the_lowest_form_eV": {"r²SCAN": 0.13}}, {"form": "E", "Zn": {"height_A": 2.15, "neighbours_A": {"Cu": [2.3, 2.45, 2.46, 2.48, 2.5, 2.51, 2.51, 2.51, 2.68, 2.72, 2.85]}, "next_atom_beyond_those_A": 3.21, "Voronoi_volume_A3": 12.0, "from_the_nearest_Cu_site_A": 0.06, "Bader_charge_e": 0.23}, "emptiest_Cu_site_before_it_was_emptied": {"height_A": 1.17, "neighbours_A": {"Cu": [2.33, 2.43, 2.43, 2.45, 2.46, 2.5, 2.54, 2.56, 2.57, 2.61, 2.64]}, "next_atom_beyond_those_A": 3.42, "Voronoi_volume_A3": 11.5}, "nearest_atom_to_that_site_now_A": 2.03, "Zn_to_that_A": 4.06, "over_the_lowest_form_eV": {"r²SCAN": 0.85}}], "lowest_form_over_the_lowest_state_of_Zn_here_eV": {"r²SCAN": 0.15, "PBEsol": 0.17, "RPBE": 0.12}, "main_hops": [{"hop": 1, "between_forms": ["one that isn't listed", "one that isn't listed"], "atoms_that_move_A": [["Cu", 2.49], ["Cu", 2.31]], "Cu_at_the_top": {"height_A": 0.94, "neighbours_A": {"Cu": [2.48, 2.48, 2.48, 2.51, 2.51, 2.59, 2.65, 2.9, 2.94]}, "next_atom_beyond_those_A": 3.13, "Voronoi_volume_A3": 14.9, "Bader_charge_e": 0.07}, "top_over_the_lowest_form_eV": {"r²SCAN": 1.24}}, {"hop": 2, "between_forms": ["D", "E"], "atoms_that_move_A": [["Zn", 2.56], ["Cu", 2.04], ["Cu", 1.93]], "Zn_at_the_top": {"height_A": 1.77, "neighbours_A": {"Cu": [2.26, 2.27, 2.36, 2.42, 2.51, 2.55, 2.67]}, "next_atom_beyond_those_A": 3.05, "Voronoi_volume_A3": 13.4, "Bader_charge_e": 0.22}, "top_over_its_two_ends_eV": {"r²SCAN": [1.13, 0.42]}, "top_over_the_lowest_form_eV": {"r²SCAN": 1.26}}, {"hop": 3, "between_forms": ["one that isn't listed", "one that isn't listed"], "atoms_that_move_A": [["Cu", 2.5], ["Cu", 2.3]], "Cu_at_the_top": {"height_A": 0.94, "neighbours_A": {"Cu": [2.48, 2.48, 2.48, 2.51, 2.52, 2.59, 2.65]}, "next_atom_beyond_those_A": 2.91, "Voronoi_volume_A3": 15.0, "Bader_charge_e": 0.08}, "top_over_the_lowest_form_eV": {"r²SCAN": 1.27}}], "lowest_route_along_[-111]": {"hops_in_a_repeat": 14, "repeat_A": {"[-111]": 2.06, "[2-57]": 5.26}, "highest_hop": 3, "migration_barrier_eV": {"r²SCAN": 1.27, "PBEsol": 1.37, "RPBE": 1.12}}, "lowest_route_along_[2-57]": {"hops_in_a_repeat": 14, "repeat_A": {"[-111]": 2.06, "[2-57]": 5.26}, "highest_hop": 3, "migration_barrier_eV": {"r²SCAN": 1.27, "PBEsol": 1.37, "RPBE": 1.12}}}, {"defect": "Zn as an interstitial, or on a site beside an interstitial Cu atom", "searched": {"PET-MAD": {"starts": 208, "forms": 42, "paths": 152}, "r²SCAN": {"forms": 23, "paths": 11, "further_tops_looked_at": 7}}, "forms": [{"form": "A", "Zn": {"height_A": 0.01, "neighbours_A": {"Cu": [2.51, 2.56, 2.58, 2.58, 2.6, 2.61, 2.66, 2.67, 2.67]}, "next_atom_beyond_those_A": 3.1, "Voronoi_volume_A3": 14.0, "from_the_nearest_Cu_site_A": 0.03, "Bader_charge_e": 0.31}, "Cu_atom_farthest_off_a_site": {"height_A": 1.11, "neighbours_A": {"Cu": [2.23, 2.31, 2.39, 2.41, 2.44, 2.46, 2.52, 2.52, 2.56, 2.72]}, "next_atom_beyond_those_A": 3.27, "Voronoi_volume_A3": 11.3, "from_the_nearest_Cu_site_A": 1.16}, "Zn_to_that_A": 5.53, "host_atoms_well_off_their_sites": 2, "over_the_lowest_form_eV": {"r²SCAN": 0.0}}, {"form": "B", "Zn": {"height_A": 0.01, "neighbours_A": {"Cu": [2.42, 2.53, 2.58, 2.59, 2.6, 2.6, 2.72, 2.72, 2.73, 2.74, 2.81, 2.82, 3.02, 3.03]}, "next_atom_beyond_those_A": 3.47, "Voronoi_volume_A3": 13.0, "from_the_nearest_Cu_site_A": 0.09, "Bader_charge_e": 0.3}, "Cu_atom_farthest_off_a_site": {"height_A": 1.12, "neighbours_A": {"Cu": [2.23, 2.31, 2.38, 2.42, 2.45, 2.45, 2.51, 2.53, 2.56], "Zn": [2.74]}, "next_atom_beyond_those_A": 3.25, "Voronoi_volume_A3": 11.4, "from_the_nearest_Cu_site_A": 1.15}, "Zn_to_that_A": 2.74, "host_atoms_well_off_their_sites": 2, "over_the_lowest_form_eV": {"r²SCAN": 0.09}}, {"form": "C", "Zn": {"height_A": 1.28, "neighbours_A": {"Cu": [2.49, 2.5, 2.54, 2.54, 2.56, 2.57, 2.6, 2.61, 2.63, 2.65, 2.68, 2.75]}, "next_atom_beyond_those_A": 3.46, "Voronoi_volume_A3": 12.4, "from_the_nearest_Cu_site_A": 0.05, "Bader_charge_e": 0.24}, "Cu_atom_farthest_off_a_site": {"height_A": 1.11, "neighbours_A": {"Cu": [2.23, 2.31, 2.39, 2.42, 2.44, 2.45, 2.52, 2.52, 2.55, 2.73]}, "next_atom_beyond_those_A": 3.27, "Voronoi_volume_A3": 11.3, "from_the_nearest_Cu_site_A": 1.15}, "Zn_to_that_A": 3.65, "host_atoms_well_off_their_sites": 2, "over_the_lowest_form_eV": {"r²SCAN": 0.13}}, {"form": "D", "Zn": {"height_A": 1.1, "neighbours_A": {"Cu": [2.24, 2.32, 2.42, 2.43, 2.47, 2.47, 2.54, 2.55, 2.58, 2.74]}, "next_atom_beyond_those_A": 3.28, "Voronoi_volume_A3": 11.6, "from_the_nearest_Cu_site_A": 1.14, "Bader_charge_e": 0.2}, "Cu_atom_farthest_off_a_site": {"height_A": 1.14, "neighbours_A": {"Zn": [2.24], "Cu": [2.3, 2.38, 2.42, 2.43, 2.46, 2.53, 2.53, 2.57, 2.73]}, "next_atom_beyond_those_A": 3.25, "Voronoi_volume_A3": 11.3, "from_the_nearest_Cu_site_A": 1.18}, "Zn_to_that_A": 2.24, "host_atoms_well_off_their_sites": 1, "over_the_lowest_form_eV": {"r²SCAN": 0.19}}], "lowest_form_over_the_lowest_state_of_Zn_here_eV": {"r²SCAN": 0.12, "PBEsol": 0.14, "RPBE": 0.12}, "main_hops": [{"hop": 1, "between_forms": ["one that isn't listed", "D"], "atoms_that_move_A": [["Zn", 2.0], ["Cu", 1.67], ["Cu", 1.38]], "Zn_at_the_top": {"height_A": 0.68, "neighbours_A": {"Cu": [2.24, 2.27, 2.39, 2.41, 2.47, 2.51, 2.7, 2.78, 2.79, 2.83]}, "next_atom_beyond_those_A": 3.14, "Voronoi_volume_A3": 12.3, "Bader_charge_e": 0.23}, "top_over_the_lowest_form_eV": {"r²SCAN": 1.16}}, {"hop": 2, "between_forms": ["C", "D"], "atoms_that_move_A": [["Cu", 2.47], ["Zn", 2.26], ["Cu", 2.25], ["Cu", 1.15], ["Cu", 1.0]], "Zn_at_the_top": {"height_A": 1.21, "neighbours_A": {"Cu": [2.27, 2.28, 2.43, 2.48, 2.5, 2.5, 2.51, 2.62]}, "next_atom_beyond_those_A": 2.85, "Voronoi_volume_A3": 12.3, "Bader_charge_e": 0.22}, "top_over_its_two_ends_eV": {"r²SCAN": [1.1, 1.04]}, "top_over_the_lowest_form_eV": {"r²SCAN": 1.23}}], "lowest_route_along_[-111]": {"hops_in_a_repeat": 7, "repeat_A": {"[-111]": 2.06, "[2-57]": 5.26}, "highest_hop": 2, "migration_barrier_eV": {"r²SCAN": 1.23, "PBEsol": 1.31, "RPBE": 1.07}}, "lowest_route_along_[2-57]": {"hops_in_a_repeat": 7, "repeat_A": {"[-111]": 2.06, "[2-57]": 5.26}, "highest_hop": 2, "migration_barrier_eV": {"r²SCAN": 1.23, "PBEsol": 1.31, "RPBE": 1.07}}}], "result": {"in the perfect crystal": {"carried_in_r²SCAN_by": "Zn in place of Cu, with one Cu vacancy", "activation_energy_eV": {"r²SCAN": 1.91, "PBEsol": 2.01, "RPBE": 1.64}}, "along [-111]": {"carried_in_r²SCAN_by": "Zn as an interstitial, or on a site beside an interstitial Cu atom", "activation_energy_eV": {"r²SCAN": 1.35, "PBEsol": 1.44, "RPBE": 1.2}}, "along [2-57]": {"carried_in_r²SCAN_by": "Zn as an interstitial, or on a site beside an interstitial Cu atom", "activation_energy_eV": {"r²SCAN": 1.35, "PBEsol": 1.44, "RPBE": 1.2}}, "segregation_energy_eV_negative_if_bound": {"r²SCAN": -0.19, "PBEsol": -0.2, "RPBE": -0.18}, "easiest_top_over_the_lowest_state_in_the_perfect_crystal_eV": {"r²SCAN": 1.16, "PBEsol": 1.24, "RPBE": 1.02}, "easiest_direction_less_the_perfect_crystal_eV": {"r²SCAN": -0.56, "PBEsol": -0.57, "RPBE": -0.44}, "agreement": "The methods agree on the sign. In r²SCAN, PBEsol and RPBE the activation energy is lower along the boundary. They span 0.13 eV, or 23% of the largest.", "with_the_segregation_energy_counted": {"about": "That difference plus the segregation energy is the change in the activation energy of the flux of Zn, while it's dilute and in equilibrium with the perfect crystal. A strongly bound one soon fills its sites, and then gains less.", "easiest_direction_less_the_perfect_crystal_eV": {"r²SCAN": -0.75, "PBEsol": -0.77, "RPBE": -0.62}, "agreement": "The methods agree on the sign. In r²SCAN, PBEsol and RPBE that flux has a lower activation energy along the boundary. They span 0.15 eV, or 19% of the largest."}, "log10_rates": {"about": "The common logarithm of (kT/h) exp(−E/kT), per second, with that activation energy as E. The prefactor is assumed, and entropies and correlation are left out, so it may be off by a few powers of ten.", "at_100_C": {"easiest direction": {"r²SCAN": -5.3, "PBEsol": -6.6, "RPBE": -3.3, "spread": 3.3}, "perfect crystal": {"r²SCAN": -12.9, "PBEsol": -14.3, "RPBE": -9.3, "spread": 5.0}}, "at_400_C": {"easiest direction": {"r²SCAN": 3.0, "PBEsol": 2.4, "RPBE": 4.2, "spread": 1.8}, "perfect crystal": {"r²SCAN": -1.2, "PBEsol": -1.9, "RPBE": 0.9, "spread": 2.8}}}}, "structures": {"of": "Zn as an interstitial, or on a site beside an interstitial Cu atom, at the boundary, relaxed in r²SCAN", "cell_A": [[8.2576, 5.2632, 0.0], [-2.0644, 10.5264, 0.0], [0.0, 0.0, 24.3957]], "boundary_at_z_A": 12.2, "symbols": "Cu Cu Cu Cu Cu Cu Cu Cu Cu Cu Cu Cu Cu Cu Cu Cu Cu Cu Cu Cu Cu Cu Cu Cu Cu Cu Cu Cu Cu Cu Cu Cu Cu Cu Cu Cu Cu Cu Cu Cu Cu Cu Cu Cu Cu Cu Cu Cu Cu Cu Cu Cu Cu Cu Cu Cu Cu Cu Cu Cu Cu Cu Cu Cu Cu Cu Cu Cu Cu Cu Cu Cu Cu Cu Cu Cu Cu Cu Cu Cu Cu Cu Cu Cu Cu Cu Cu Cu Cu Cu Cu Cu Cu Cu Cu Cu Cu Cu Cu Cu Cu Cu Cu Cu Cu Cu Cu Cu Cu Cu Cu Cu Cu Cu Cu Cu Cu Cu Cu Cu Cu Cu Cu Cu Cu Cu Cu Cu Cu Cu Cu Cu Cu Cu Cu Cu Cu Cu Cu Cu Cu Cu Cu Cu Cu Cu Cu Cu Cu Cu Cu Cu Cu Cu Cu Cu Cu Cu Cu Cu Cu Cu Cu Cu Cu Cu Cu Cu Cu Cu Cu Cu Cu Cu Cu Cu Cu Cu Cu Cu Cu Cu Cu Cu Cu Cu Cu Cu Cu Cu Cu Cu Cu Cu Cu Cu Cu Cu Cu Cu Cu Cu Cu Cu Zn", "lowest_form_A": [[6.18, 1.46, 0.0], [4.1, 2.84, 0.0], [1.8, 4.2, 0.0], [1.98, 0.0, 0.0], [4.14, 0.5, 1.17], [2.09, 2.03, 1.32], [6.15, 3.35, 1.59], [6.15, 3.35, 22.8], [2.09, 2.03, 23.08], [4.14, 0.5, 23.23], [8.25, 6.72, 0.0], [6.16, 8.1, 0.0], [3.86, 9.46, 0.0], [4.05, 5.27, 0.0], [6.21, 5.77, 1.17], [4.15, 7.3, 1.32], [8.21, 8.61, 1.59], [8.21, 8.61, 22.8], [4.15, 7.3, 23.08], [6.21, 5.77, 23.23], [10.31, 11.99, 0.0], [8.23, 13.37, 0.0], [5.92, 14.73, 0.0], [6.11, 10.53, 0.0], [8.27, 11.03, 1.17], [6.22, 12.56, 1.32], [10.28, 13.88, 1.59], [10.28, 13.88, 22.8], [6.22, 12.56, 23.08], [8.27, 11.03, 23.23], [4.13, 4.7, 2.2], [6.25, 0.89, 2.38], [4.14, 2.34, 2.74], [2.04, 3.77, 3.05], [6.21, 5.14, 3.49], [2.09, 1.34, 3.79], [6.2, 2.72, 4.11], [4.12, 4.14, 4.54], [6.22, 0.3, 4.85], [4.15, 1.72, 5.2], [2.07, 3.15, 5.53], [6.2, 4.53, 5.89], [2.08, 0.73, 6.24], [6.22, 2.1, 6.59], [4.13, 3.54, 6.95], [2.07, 4.97, 7.29], [4.16, 1.12, 7.62], [2.1, 2.56, 8.0], [6.19, 3.89, 8.32], [2.05, 0.13, 8.67], [6.26, 1.5, 9.12], [4.15, 2.93, 9.41], [2.04, 4.37, 9.76], [4.15, 0.55, 9.98], [2.16, 1.96, 10.53], [6.18, 3.27, 10.86], [4.08, 4.74, 11.02], [6.15, 5.34, 12.2], [2.05, 3.82, 12.2], [4.15, 2.43, 12.19], [4.08, 4.74, 13.38], [6.18, 3.27, 13.53], [2.15, 1.95, 13.86], [4.15, 0.55, 14.42], [2.04, 4.37, 14.63], [4.15, 2.92, 14.99], [6.26, 1.5, 15.28], [2.05, 0.12, 15.73], [6.19, 3.89, 16.07], [2.09, 2.55, 16.4], [4.16, 1.12, 16.77], [2.07, 4.97, 17.1], [4.13, 3.53, 17.45], [6.21, 2.1, 17.8], [2.08, 0.72, 18.15], [6.2, 4.53, 18.51], [2.07, 3.15, 18.87], [4.15, 1.72, 19.2], [6.22, 0.29, 19.55], [4.12, 4.13, 19.86], [6.2, 2.72, 20.28], [2.09, 1.34, 20.61], [6.21, 5.14, 20.9], [2.04, 3.77, 21.35], [4.14, 2.34, 21.66], [6.25, 0.89, 22.02], [4.13, 4.7, 22.2], [6.2, 9.96, 2.2], [8.31, 6.15, 2.37], [6.21, 7.6, 2.73], [4.1, 9.02, 3.06], [8.28, 10.42, 3.5], [4.15, 6.6, 3.78], [8.26, 8.0, 4.08], [6.19, 9.39, 4.55], [8.28, 5.56, 4.82], [6.21, 6.98, 5.17], [4.13, 8.4, 5.56], [8.27, 9.82, 5.9], [4.14, 5.98, 6.23], [8.27, 7.41, 6.51], [6.2, 8.79, 6.97], [4.14, 10.21, 7.33], [6.2, 6.37, 7.56], [4.15, 7.78, 8.05], [8.26, 9.22, 8.33], [4.12, 5.36, 8.65], [8.27, 6.82, 8.86], [6.2, 8.16, 9.44], [4.1, 9.6, 9.79], [6.17, 5.76, 9.9], [4.21, 7.16, 10.62], [8.27, 8.59, 10.78], [6.18, 10.03, 11.02], [8.31, 10.56, 12.2], [4.15, 9.06, 12.2], [6.32, 7.74, 12.19], [8.25, 6.2, 11.09], [6.18, 10.02, 13.38], [8.27, 8.58, 13.6], [4.21, 7.15, 13.77], [6.17, 5.75, 14.5], [4.1, 9.6, 14.61], [6.2, 8.16, 14.96], [8.25, 6.19, 13.31], [4.11, 5.36, 15.75], [8.26, 9.22, 16.07], [4.15, 7.78, 16.34], [6.19, 6.37, 16.83], [4.13, 10.21, 17.07], [6.2, 8.78, 17.43], [8.27, 7.4, 17.88], [4.13, 5.98, 18.17], [8.27, 9.82, 18.5], [4.13, 8.4, 18.84], [6.21, 6.98, 19.23], [8.28, 5.56, 19.58], [6.19, 9.39, 19.85], [8.26, 8.0, 20.31], [4.15, 6.6, 20.61], [8.28, 10.42, 20.9], [4.1, 9.02, 21.33], [6.2, 7.6, 21.66], [8.31, 6.15, 22.02], [6.2, 9.96, 22.19], [8.26, 15.23, 2.21], [10.38, 11.43, 2.38], [8.27, 12.87, 2.75], [6.16, 14.28, 3.06], [10.34, 15.68, 3.51], [6.22, 11.86, 3.79], [10.33, 13.26, 4.13], [8.26, 14.67, 4.56], [10.34, 10.84, 4.84], [8.28, 12.26, 5.2], [6.2, 13.64, 5.54], [10.33, 15.07, 5.93], [6.21, 11.22, 6.24], [10.35, 12.66, 6.61], [8.26, 14.07, 6.97], [6.19, 15.46, 7.25], [8.29, 11.66, 7.61], [6.22, 13.01, 8.0], [10.32, 14.46, 8.38], [6.2, 10.62, 8.67], [10.38, 12.04, 9.11], [8.28, 13.44, 9.42], [6.17, 14.79, 9.67], [8.28, 11.09, 9.97], [6.27, 12.46, 10.61], [10.31, 13.75, 10.87], [8.26, 15.28, 11.01], [10.38, 15.78, 12.2], [6.19, 14.41, 12.2], [8.29, 12.99, 12.2], [10.59, 11.6, 12.2], [8.26, 15.28, 13.38], [10.31, 13.75, 13.52], [6.27, 12.45, 13.78], [8.28, 11.09, 14.43], [6.17, 14.78, 14.72], [8.28, 13.44, 14.98], [10.38, 12.03, 15.28], [6.2, 10.62, 15.72], [10.32, 14.45, 16.01], [6.21, 13.01, 16.39], [8.29, 11.65, 16.78], [6.19, 15.46, 17.14], [8.26, 14.07, 17.42], [10.35, 12.66, 17.78], [6.21, 11.22, 18.16], [10.33, 15.07, 18.47], [6.19, 13.64, 18.86], [8.28, 12.25, 19.2], [10.34, 10.84, 19.56], [8.26, 14.66, 19.84], [10.33, 13.26, 20.27], [6.22, 11.85, 20.61], [10.34, 15.68, 20.89], [6.16, 14.28, 21.34], [8.27, 12.86, 21.65], [10.38, 11.43, 22.02], [8.26, 15.23, 22.19], [8.27, 6.82, 15.53], [6.45, 1.08, 12.18]], "top_of_the_easiest_route_A": [[6.18, 1.46, 0.0], [4.1, 2.84, 0.0], [1.8, 4.2, 0.0], [1.98, 0.0, 0.0], [4.14, 0.5, 1.17], [2.09, 2.03, 1.32], [6.15, 3.35, 1.59], [6.15, 3.35, 22.8], [2.09, 2.03, 23.08], [4.14, 0.5, 23.23], [8.25, 6.72, 0.0], [6.16, 8.1, 0.0], [3.86, 9.46, 0.0], [4.05, 5.27, 0.0], [6.21, 5.77, 1.17], [4.15, 7.3, 1.32], [8.21, 8.61, 1.59], [8.21, 8.61, 22.8], [4.15, 7.3, 23.08], [6.21, 5.77, 23.23], [10.31, 11.99, 0.0], [8.23, 13.37, 0.0], [5.92, 14.73, 0.0], [6.11, 10.53, 0.0], [8.27, 11.03, 1.17], [6.22, 12.56, 1.32], [10.28, 13.88, 1.59], [10.28, 13.88, 22.8], [6.22, 12.56, 23.08], [8.27, 11.03, 23.23], [4.11, 4.68, 2.19], [6.23, 0.88, 2.37], [4.11, 2.32, 2.74], [2.0, 3.76, 3.06], [6.17, 5.15, 3.48], [2.04, 1.34, 3.79], [6.15, 2.73, 4.07], [4.06, 4.11, 4.54], [6.15, 0.28, 4.83], [4.06, 1.7, 5.17], [2.0, 3.14, 5.55], [6.13, 4.56, 5.85], [1.97, 0.72, 6.27], [6.12, 2.14, 6.46], [4.04, 3.51, 6.96], [1.97, 4.96, 7.34], [4.01, 1.08, 7.57], [2.02, 2.54, 8.07], [6.08, 3.96, 8.24], [1.92, 0.08, 8.75], [6.09, 1.56, 8.75], [4.12, 2.9, 9.47], [1.95, 4.3, 9.86], [4.11, 0.5, 9.9], [0.14, 0.18, 10.62], [2.15, 1.8, 10.66], [4.12, 4.72, 11.03], [6.38, 4.96, 12.04], [2.22, 3.71, 12.22], [4.37, 2.44, 12.28], [6.44, 0.87, 13.24], [4.3, 4.72, 13.37], [6.38, 3.25, 13.7], [2.3, 1.91, 13.9], [4.32, 0.51, 14.48], [2.21, 4.35, 14.62], [4.29, 2.9, 15.01], [6.37, 1.51, 15.52], [2.22, 0.11, 15.79], [6.34, 3.93, 16.1], [2.21, 2.53, 16.39], [4.26, 1.11, 16.84], [2.19, 4.94, 17.09], [4.25, 3.52, 17.45], [6.31, 2.12, 17.89], [2.17, 0.72, 18.19], [6.3, 4.54, 18.51], [2.15, 3.13, 18.86], [4.22, 1.72, 19.24], [6.28, 0.29, 19.59], [4.19, 4.13, 19.86], [6.26, 2.73, 20.32], [2.14, 1.34, 20.62], [6.26, 5.16, 20.9], [2.07, 3.76, 21.35], [4.17, 2.34, 21.67], [6.27, 0.89, 22.03], [4.16, 4.71, 22.19], [6.18, 9.96, 2.21], [8.29, 6.16, 2.38], [6.18, 7.6, 2.73], [4.07, 9.01, 3.06], [8.24, 10.43, 3.5], [4.11, 6.58, 3.78], [8.22, 8.02, 4.1], [6.14, 9.41, 4.56], [8.21, 5.58, 4.83], [6.14, 7.0, 5.16], [4.06, 8.37, 5.54], [8.19, 9.85, 5.92], [4.05, 5.95, 6.23], [8.19, 7.44, 6.52], [6.1, 8.82, 6.97], [4.01, 10.16, 7.28], [6.1, 6.39, 7.53], [4.03, 7.74, 8.02], [8.16, 9.24, 8.36], [4.01, 5.34, 8.68], [8.18, 6.88, 8.86], [6.12, 8.11, 9.34], [4.04, 9.51, 9.74], [6.13, 5.75, 9.87], [4.18, 7.12, 10.62], [8.27, 8.23, 10.94], [6.27, 9.74, 11.0], [8.52, 10.43, 12.1], [4.27, 9.02, 12.23], [6.29, 7.49, 12.29], [8.48, 6.21, 12.88], [6.39, 9.98, 13.36], [8.4, 8.52, 13.58], [4.33, 7.14, 13.88], [6.38, 5.76, 14.32], [4.29, 9.52, 14.74], [6.35, 8.13, 14.97], [8.44, 6.76, 15.35], [4.28, 5.34, 15.73], [8.39, 9.19, 16.03], [4.27, 7.74, 16.42], [6.35, 6.36, 16.76], [4.25, 10.18, 17.16], [6.31, 8.78, 17.43], [8.38, 7.38, 17.8], [4.24, 5.95, 18.17], [8.36, 9.8, 18.48], [4.21, 8.38, 18.88], [6.29, 6.98, 19.19], [8.35, 5.57, 19.58], [6.26, 9.39, 19.84], [8.32, 7.99, 20.28], [4.2, 6.59, 20.61], [8.32, 10.41, 20.89], [4.14, 9.02, 21.35], [6.23, 7.6, 21.65], [8.33, 6.16, 22.03], [6.22, 9.97, 22.18], [8.24, 15.22, 2.2], [10.36, 11.42, 2.38], [8.25, 12.87, 2.75], [6.14, 14.29, 3.05], [10.3, 15.66, 3.5], [6.18, 11.86, 3.8], [10.28, 13.25, 4.12], [8.2, 14.67, 4.56], [10.28, 10.83, 4.85], [8.21, 12.27, 5.21], [6.14, 13.68, 5.53], [10.24, 15.04, 5.92], [6.11, 11.25, 6.27], [10.26, 12.64, 6.61], [8.16, 14.08, 7.0], [6.1, 15.5, 7.3], [8.18, 11.69, 7.63], [6.11, 13.1, 8.0], [10.16, 14.38, 8.42], [6.06, 10.67, 8.72], [10.27, 12.0, 9.14], [8.01, 13.4, 9.55], [5.19, 13.84, 10.26], [8.18, 11.04, 9.94], [6.52, 12.05, 11.49], [10.37, 13.63, 10.95], [8.48, 15.13, 11.11], [10.55, 15.78, 12.18], [6.45, 14.28, 12.36], [8.55, 12.9, 12.48], [10.73, 11.53, 12.46], [8.46, 15.29, 13.45], [10.52, 13.8, 13.62], [6.44, 12.44, 14.01], [8.47, 11.05, 14.36], [6.35, 14.88, 14.73], [8.44, 13.44, 15.05], [10.52, 12.01, 15.31], [6.34, 10.6, 15.74], [10.46, 14.43, 16.09], [6.35, 13.05, 16.45], [8.4, 11.62, 16.77], [6.32, 15.48, 17.15], [8.38, 14.05, 17.47], [10.44, 12.62, 17.81], [6.3, 11.23, 18.17], [10.42, 15.05, 18.52], [6.28, 13.66, 18.9], [8.35, 12.24, 19.2], [10.42, 10.82, 19.56], [8.32, 14.66, 19.86], [10.38, 13.24, 20.29], [6.27, 11.86, 20.61], [10.39, 15.67, 20.91], [6.2, 14.29, 21.36], [8.3, 12.86, 21.66], [10.4, 11.42, 22.02], [8.28, 15.23, 22.19], [6.24, 1.15, 10.99]]}, "notes_on_the_results": {"doubts": ["For Zn as an interstitial, or on a site beside an interstitial Cu atom, at the boundary: its highest hop along [-111] moves 5 atoms at once, by 9.1 Å in all, in a cell only 9.8 Å wide, so its barrier may depend on that width.", "For Zn as an interstitial, or on a site beside an interstitial Cu atom, at the boundary: its highest hop along [2-57] moves 5 atoms at once, by 9.1 Å in all, in a cell only 9.8 Å wide, so its barrier may depend on that width."]}, "run_times": ["search for forms and paths on the learned potential PET-MAD, 23 runs (107 to 205 atoms): 2 to 2,328 s each on 8 vCPUs (AMD EPYC, AMD EPYC 9755, Intel Xeon).", "search for forms and paths on the learned potential PET-MAD, 3 runs (203 to 205 atoms): 83 to 9,006 s each on 16 vCPUs (AMD EPYC 9755).", "force constants on the learned potential PET-MAD, from which DFT's optimiser starts, 30 runs (203 to 205 atoms): 88 to 505 s each on 8 vCPUs (AMD EPYC 9755).", "r²SCAN relaxations of forms, paths and saddles in the DFT code, 34 runs (203 to 205 atoms): 12 to 190 s each on one H100.", "r²SCAN single point, with a search for lower electronic states, in the DFT code, 17 runs (203 to 205 atoms): 50 to 62 s each on one H100.", "PBEsol stresses of the perfect crystal, for its lattice, in the DFT code (1 atoms): 4 s on 16 vCPUs (AMD EPYC).", "PBEsol single point, with a search for lower electronic states, in the DFT code, 7 runs (203 to 205 atoms): 29 s each on one H100.", "RPBE stresses of the perfect crystal, for its lattice, in the DFT code (1 atoms): 5 s on 16 vCPUs (AMD EPYC).", "RPBE single point, with a search for lower electronic states, in the DFT code, 7 runs (203 to 205 atoms): 31 to 38 s each on one H100.", "r²SCAN single point, with a search for lower electronic states, in the DFT code, 7 runs (107 to 204 atoms): 29 to 58 s each on one H200.", "PBEsol single point, with a search for lower electronic states, in the DFT code (204 atoms): 28 s on one H200.", "RPBE single point, with a search for lower electronic states, in the DFT code (204 atoms): 30 s on one H200.", "r²SCAN relaxations of forms, paths and saddles in the DFT code, 11 runs (107 to 108 atoms): 127 to 453 s each on 8 vCPUs (AMD EPYC, Intel Xeon).", "PBEsol single point, with a search for lower electronic states, in the DFT code, 5 runs (107 to 108 atoms): 311 to 593 s each on 8 vCPUs (AMD EPYC, Intel Xeon).", "RPBE single point, with a search for lower electronic states, in the DFT code, 5 runs (107 to 108 atoms): 339 to 633 s each on 8 vCPUs (AMD EPYC, Intel Xeon).", "r²SCAN single point, with a search for lower electronic states, in the DFT code (108 atoms): 371 s on 16 vCPUs (AMD EPYC)."]}